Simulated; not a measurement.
{"formula": "KPbPS4", "space_group": "Pnma", "property": "refractive index and optical absorption", "method": {"name": "r²SCAN+rVV10 by independent particles, moved to HSE06's gap, without excitons, local fields, phonons or spin–orbit coupling", "program": "dft", "known_error": "In our tests on 54 crystals with direct gaps over 1.2 eV, it missed the refractive index measured below the gap by 3% on average, while Abbe numbers were about a quarter too high, and absorption near the edge was often only half the measured."}, "notes": ["Local fields, which are strong in a molecule or a molecular ion, would lower the index most along its bonds, and can halve the birefringence. If p, d or f levels of Pb form a band edge, spin–orbit coupling mixes them, which can brighten a weak or forbidden transition, though not one that parity forbids, and can shrink the spread between polarisations.", "The onsets share the error of HSE06's gap. In our tests on 56 compounds of Tl, Pb or Bi, HSE06 without spin–orbit coupling missed the measured gap by 0.5 eV on average, and was usually too wide.", "Coordinates of k are in the reciprocal axes of the conventional cell.", "The remaining notes are on the crystal's structure and ground state.", "The gap in r²SCAN+rVV10 is typically 20 to 30% too narrow, by our tests.", "With spin–orbit coupling a gap in r²SCAN+rVV10 is usually too narrow, so it needn't be nearer the real one than the gap without."], "caution": "Some of these results are doubtful; see the notes after them.", "structure": {"cell": {"a": 16.575, "b": 6.608, "c": 6.529}, "sites": [["K", "4c", 0.2113, 0.25, -0.0198], ["Pb", "4c", 0.4779, 0.25, 0.7836], ["P", "4c", 0.4024, 0.25, 0.28], ["S", "4c", 0.0235, 0.25, 0.1483], ["S", "4c", 0.3309, 0.25, 0.5333], ["S", "8d", 0.1221, 0.5026, 0.6031]], "relaxed_in": "r²SCAN+rVV10", "starting_structure": "a measured one from the Crystallography Open Database"}, "values": {"refractive_index_at_long_wavelengths": 2.33, "electronic_permittivity": 5.44, "refractive_index_at_589_nm": 2.46, "refractive_index_at_589_nm_by_polarisation": {"along a": 2.4, "along b": 2.45, "along c": 2.52}, "birefringence_at_long_wavelengths": 0.089, "birefringence_at_589_nm": 0.125, "abbe_number": 14, "onset_of_direct_absorption_at_1_per_μm_eV": 3.43, "onset_above_band_gap_eV": 0.19, "onset_of_direct_absorption_at_10_per_μm_eV": 3.83, "direct_absorption_at_589_nm_per_μm": 0, "efficiency_of_an_ideal_solar_cell_0.5_μm_thick_by_direct_absorption_percent": 1.6}, "ground_state": {"method": "r²SCAN+rVV10", "program": "dft", "energy_above_hull_meV_per_atom": 0, "magnetic_order": "none"}, "notes_on_the_results": {"notes": ["Every transition is moved up by 0.59 eV, which makes the least direct gap 3.29 eV, as in HSE06. The band gap in HSE06 is 3.23 eV, and without phonons nothing is absorbed between the two.", "The transition across r²SCAN+rVV10's least direct gap, at the zone-boundary point k = (0, 0, 0.5), is weak: its Kane energy 2|p|²/m is 0.02 eV, as a mean over polarisations (0.00 along a, 0.05 along b and 0.00 along c). Several states lie at each end, and the Kane energy is summed over those at one end. The first transition at that point whose mean Kane energy is 1 eV or more lies 0.79 eV higher.", "Some polarisation reaches 1 per μm at 3.40 eV, and at 3.76 eV all of them do, a spread of 0.36 eV. By axis, it is first reached at 3.76 eV along a, 3.41 eV along b and 3.40 eV along c.", "Up to 10 eV, the mean ε₂, smoothed, has peaks of 8.9 at 5.5 eV and 5.9 at 8.2 eV.", "Spin–orbit coupling, which is left out, narrows the least direct gap by 0.21 eV, and may move the onsets by as much."]}, "run_times": {"this_property": ["HSE06 single point with band energies (28 atoms, 18 k-points, bands at 6 k-points): 44 s on 32 vCPUs (AMD EPYC).", "r²SCAN+rVV10 single point with independent-particle optics, 2 runs (28 atoms, 36 k-points): 24 s (1 k-point for the optics, 57 empty bands) and 6.8 min (129 empty bands) on 16 vCPUs (AMD EPYC).", "Together these used 2.3 vCPU-hours."]}}